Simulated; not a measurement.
{"formula": "LiI", "space_group": "Fm-3m", "property": "the optical frequencies, with the atoms that move in each", "method": {"name": "lattice dynamics at Γ, starting from the crystal as relaxed in AM05", "program": "VASP 6.6.1", "run_in": "AM05", "as_run": ["VASP calculated the vibrations at Γ from displacements in AM05, for the relaxed crystal."], "in_general": "The harmonic frequencies at the zone centre of the primitive cell are calculated in the ground state's own method and magnetic order, for a metal or an insulator. They leave out the longitudinal shift, anharmonicity and the rest of the zone, so they can't show that a crystal is stable. Against 15 or more crystals' measurements, r²SCAN's and HSE06's highest frequency was typically 2 or 3% off, more if soft. Our DFT code gives the force constants, or VASP the forces on displaced atoms, from which our own scripts take them. The scripts impose the crystal's symmetry and the acoustic sum rule, and find the modes."}, "notes": ["VASP calculated the vibrations at Γ from displacements in AM05, for the relaxed crystal."], "structure": {"cell": {"a": 5.977}, "sites": [["Li", "4a", 0, 0, 0], ["I", "4b", 0.5, 0.5, 0.5]], "relaxed_in": "AM05", "starting_structure": "a measured one from the Crystallography Open Database"}, "values": {"lowest_optical_vibration_at_Γ_in_cm⁻¹": 134, "highest_vibration_at_Γ_without_the_longitudinal_shift_in_cm⁻¹": 134}, "notes_on_the_results": {"notes": ["Optical vibrations at Γ in cm⁻¹: 134 (×3). Its kinetic energy is 95% Li. In a polar crystal these are the transverse frequencies.", "Each element's frequency in cm⁻¹, if one of its atoms moved in every primitive cell, all in step, with the other atoms held, as a root mean square over sites and directions: Li 131 and I 31. The root mean square of all the frequencies at Γ, with the three acoustic ones as zero, is 95 cm⁻¹."]}, "run_times": {"this_calculation": ["VASP, AM05 forces in one displaced cell for Γ phonons, 2 runs (2 atoms, 6×6×6 k-mesh): 12 to 14 s each on 16 vCPUs."]}}